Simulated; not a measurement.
{"formula": "CsSn2VBr8", "space_group": "P-1", "property": "Mössbauer parameters", "of": {"nucleus": "119Sn"}, "method": {"name": "r²SCAN+rVV10", "program": "dft", "known_error": "In our tests its isomer shifts missed 27 measured ones by 0.12 mm/s on average, and its splittings were typically a quarter off, and too large for tin(II)."}, "notes": ["The parameters are for atoms at rest. Velocities are for the γ ray of 23.87 keV. They are calculated without the U, on the structure and in the magnetic order that r²SCAN+U+rVV10 gave. The splitting has the sign of eQVzz, for the excited level's tabulated quadrupole moment Q of −132 mb (Stone, IAEA, INDC(NDS)-0833, 2021).", "The hyperfine field rests on the calculated magnetic order, leaves out its orbital and dipolar parts, and isn't given as a value. At Sb in Pd₂MnSb it was 15% too large (Phys. Rev. C 13, OSTI 7362589).", "The isomer shift is against CaSnO₃ or SnO₂, from the density at the nucleus by a straight line that is fitted to the measured shifts of 27 sites. How well it ranks similar crystals hasn't been tested.", "Spin–orbit coupling is left out, which can move the gradients at and beside Sn. In our tests it moved some heavy elements' by next to nothing, and Bi's in Bi₂Se₃ by over half.", "The gradients are those of the magnetic state, whose order, uneven filling of the orbitals or slight distortion can give a site a gradient or an asymmetry that the structure's symmetry forbids.", "The remaining notes are on the crystal's structure and ground state.", "In our tests on five chlorides and bromides, the gap in r²SCAN with a U was up to 1.5 eV too narrow.", "r²SCAN+U+rVV10 can choose the wrong magnetic order, or give one to a crystal that really has none."], "caution": "The crystal's structure or ground state is in some doubt; see the notes after the results.", "structure": {"cell": {"a": 7.165, "b": 6.906, "c": 8.45, "alpha": 72.85, "beta": 88.9, "gamma": 90.33}, "sites": [["Cs", "1a", 0, 0, 0], ["Sn", "2i", 0.4439, 0.4873, 0.2589], ["V", "1g", 0, 0.5, 0.5], ["Br", "2i", 0.0578, 0.4144, 0.2218], ["Br", "2i", 0.246, 0.778, 0.4043], ["Br", "2i", 0.248, 0.2476, 0.6277], ["Br", "2i", 0.46, 0.7741, 0.9544]], "relaxed_in": "r²SCAN+U+rVV10 (U = 1 eV on V)", "starting_structure": "a calculated one from the Alexandria database"}, "values": {"sites": {"Sn": {"isomer_shift_mm_per_s": 3.96, "quadrupole_splitting_mm_per_s": 0.58, "Vzz_1e21_V_per_m2": -6.94, "asymmetry": 0.15, "Vzz_axis": "at 24° to its shortest bond (to Br)", "contact_hyperfine_field_T": null}}}, "ground_state": {"method": "r²SCAN+U+rVV10", "program": "dft", "energy_above_hull_meV_per_atom": 43, "magnetic_order": "ferromagnetic", "kind_of_order_is_decided_in_this_method": false}, "notes_on_the_results": {"notes": ["At Sn the calculation gives a contact hyperfine field of −10.7 T, counted as positive along the crystal's net spin moment.", "By Löwdin's projections, Sn's valence shell holds 1.93 s and 1.48 p electrons, of which the p orbital along the axis of Vzz holds 0.53 electrons, and the two across it 0.47 each on average. These counts move charge from anions to cations, so they compare only between sites with like neighbours, and to about 0.03 electron. In our tests an imbalance of under 0.2 electron followed the gradient poorly. In a few test crystals an s electron was worth about +3.6 mm/s of shift, and a p electron −0.4.", "The remaining notes are on the crystal's structure and ground state.", "The magnetic order is undecided, since the lowest states are too close to rank with confidence.", "The gap depends on the order: in r²SCAN+U+rVV10 and on the same k-points, another state, with opposed spins and no net moment, has a gap that is 0.12 eV wider.", "The electrons with a U may settle in several states, and this is the lowest that a search found in this cell."]}, "run_times": {"this_property": ["r²SCAN+rVV10 single point, 3 runs (12 atoms, spin-polarised): from 34 s (24 k-points) to 1.8 min (96 k-points) on 16 vCPUs (Intel Xeon), summing to 3.4 min.", "r²SCAN+rVV10 single point with electric field gradients (12 atoms, 96 k-points, spin-polarised): 86 s on 16 vCPUs (Intel Xeon).", "Together these used 78 vCPU-minutes."]}}